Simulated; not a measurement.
{"formula": "ZnGa2S4", "space_group": "I-4", "property": "the gap and the moments in HISS, a hybrid with two range separations", "method": {"name": "a middle-range hybrid, starting from the crystal as relaxed in r²SCAN", "program": "dft", "run_in": "HISS", "in_general": "HISS has exact exchange only at middle range (Lucero et al., 2012). Spin–orbit coupling and zero-point motion are left out. Allowing for those, in our tests it usually beat HSE06 in main-group semiconductors above 1.5 eV (tetrahedral ones mostly within 0.3), copper and silver halides, and wide-gap ionic crystals, though there it stays too narrow. Narrower gaps were too wide, and transition-metal oxides' by up to 3 eV. The DFT code gives the levels and the moments, and our own scripts find the band edges among them.", "caveats": ["The authors of HISS fitted its three parameters partly to the band gaps of a small set of solids, and this crystal may have been among them."]}, "notes": ["The DFT code calculated the crystal as relaxed in r²SCAN, with no atom moved, in HISS, which has exact exchange only at middle range, on PBE: at most 36%, where two electrons are 0.8 Å apart, and none where they meet or are far apart."], "structure": {"cell": {"a": 5.311, "c": 10.399}, "sites": [["Zn", "2a", 0, 0, 0], ["Ga", "2b", 0, 0, 0.5], ["Ga", "2c", 0, 0.5, 0.25], ["S", "8g", 0.241, 0.2503, 0.6301]], "relaxed_in": "r²SCAN", "starting_structure": "a calculated one from the Materials Project"}, "values": {"band_gap_by_HISS_in_eV": 4.09, "excess_of_the_least_direct_gap_over_the_band_gap_by_HISS_in_eV": 0}, "notes_on_the_results": {"notes": ["Band gap (HISS): 4.09 eV, direct, at Γ. r²SCAN's own gap is 2.93 eV, and direct."]}, "run_times": {"this_calculation": ["HISS single point with band energies (7 atoms, 75 k-points, bands at 5 k-points): 49 s on 16 vCPUs (AMD EPYC)."]}}